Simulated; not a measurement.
{"formula": "Cr2Rh3Pt3", "space_group": "Pmmm", "property": "orbital make-up of the electronic states", "method": {"name": "r²SCAN, with Löwdin's projections of the states", "program": "our DFT code", "known_error": "In our tests on 61 crystals, our DFT code and VASP agreed within 0.05 eV on a centre and 1 point on a share nine times in ten, but another choice of orbitals often changes a share by 10 to 60% of itself, and typically moves a centre by 0.1 eV, or by 0.3 for an early metal's d and 0.7 for a metal's p."}, "notes": ["Our DFT code projects the states on free atoms' orbitals, made orthogonal by Löwdin's method, and our own script averages over energy, so counts and shares are approximate.", "A shell's centre is the mean energy of the middle 80% of its filled states, over all its element's atoms, and its marks are the means around their 10% and 90% points. Its count includes its share of the bonds, so a formally empty shell has one too.", "Energies are from the Fermi level, and states are counted down to −12 eV, or −17 for Cr 3d. A shell may have gaps between its marks, so its centre is a mean and needn't be a level. Weight in a distant band can pull a mark far out, and the centre too.", "Densities of states are of both spins, and are converged to about 5%, except beside narrow peaks and in dips. Those at the Fermi level are averaged over about 0.1 eV, so beside a steep edge they take in its tail.", "The rest of the states lies in shells that aren't named, such as most elements' outer s, or in no orbital, as between the atoms. Most metals' empty p shells aren't projected on, so their neighbours' counts and shares take in part of that weight.", "These states are calculated without spin–orbit coupling, which would split Pt 5d.", "The remaining notes are on the crystal's structure and ground state.", "r²SCAN puts the magnetic metals Cr, Fe and Co too low in energy beside many of their compounds, so one that has been made can seem unstable, most of all where that element is among its competing phases.", "r²SCAN can give a metal moments that are too large, or that the real one lacks, and can choose the wrong order."], "structure": {"cell": {"a": 3.841, "b": 3.852, "c": 7.68}, "sites": [["Cr", "2q", 0, 0, 0.246], ["Rh", "1b", 0.5, 0, 0], ["Rh", "1d", 0.5, 0, 0.5], ["Rh", "1e", 0, 0.5, 0], ["Pt", "1g", 0, 0.5, 0.5], ["Pt", "2t", 0.5, 0.5, 0.2472]], "relaxed_in": "r²SCAN", "starting_structure": "a calculated one from the Alexandria database"}, "values": {"filled_shells": {"Cr 3d": {"electrons_per_atom": 4.9, "centre_eV": -2.34, "lower_mark_eV": -5.3, "upper_mark_eV": -0.5}, "Rh 4d": {"electrons_per_atom": 8.3, "centre_eV": -2.9, "lower_mark_eV": -5.6, "upper_mark_eV": -0.8}, "Pt 5d": {"electrons_per_atom": 8.9, "centre_eV": -3.99, "lower_mark_eV": -6.0, "upper_mark_eV": -1.3}}, "states_at_the_fermi_level_per_eV_per_atom": 1.07, "mean_states_per_eV_per_atom_in_ranges_from_the_fermi_level": {"−1.5 to 0 eV": 1.05, "−0.3 to 0 eV": 0.95, "0 to 0.3 eV": 1.21, "0 to 1.5 eV": 0.72}, "shares_at_the_fermi_level_percent": {"Rh 4d": 42, "Cr 3d": 25, "Pt 5d": 25, "the rest": 9}, "states_at_the_fermi_level_per_eV_per_atom_of_its_element": {"Cr 3d": 1.07, "Rh 4d": 1.19, "Pt 5d": 0.71}}, "ground_state": {"method": "r²SCAN", "program": "our DFT code", "energy_above_hull_meV_per_atom": 10, "magnetic_order": "antiferromagnetic"}, "notes_on_the_results": {"notes": ["Within 1.5 eV of the Fermi level the density of states, per eV and atom and averaged over about 0.1 eV, is highest (1.31) at the lower end of that range. Within 1.5 eV of the Fermi level it is lowest (0.15) at the upper end of that range."]}, "run_times": {"this_property": ["Our DFT code, r²SCAN single point with density of states (16 atoms, 245 k-points, 1,296-point k-mesh for the density of states, spin-polarised): 59 s on 16 vCPUs (AMD EPYC)."]}}